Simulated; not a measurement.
{"title": "A matched pair for the selective deposition of W: WCl₅, with no inhibitor, on Co(0001) and on SiO₂", "precursor": "WCl₅ [tungsten pentachloride]", "co-reactant": "H₂ [hydrogen]", "series": ["Selective deposition: WCl₅ [tungsten pentachloride], with no inhibitor, on two surfaces. The first is each member in turn, and the second is amorphous SiO₂ with 4.1 OH per nm²", "Selective deposition: each precursor, with no inhibitor, on two surfaces. The first is bare Co(0001), and the second is amorphous SiO₂ with 4.1 OH per nm²"], "method": "Plane-wave PAW DFT, on periodic slabs. Learned potentials quenched any glass and proposed the poses and paths, and r²SCAN+rVV10 refined the lowest, so it gives the structures, bond lengths and charges. The other functionals' energies are single points on those structures, with hybrids only where the slab has a gap. A lower pose or path may exist, and only a few sorts of first reaction were searched.", "known_errors": "Such calculations failed our test of whether they predict a measured selectivity. A kinetic rule, which we fixed beforehand, turned their energies into a call of growth on one surface, on the other, or with no selectivity. It was right for 22 of 50 published cases (44%), where always saying “no selectivity” is right for 25. Of the 25 selective cases it got 6 and had 3 backwards, and it called 9 of the other 25 selective. Where all the functionals agreed it was right for 19 of 38. On 24 further cases it got 11, as does that same guess. This tests the slabs, the energies and that rule together, and says nothing of any one energy's accuracy. The simpler comparisons of rates that are given here weren't tested themselves, and neither they nor the methods' agreement should be read as a forecast of whether or where a film grows. Each surface is one small, ideal patch, which is taken to stay as it is. A rate is that of the most reactive site that was found, however scarce, so a face with few such sites can seem as reactive as one with many. Steps, grain boundaries, dirt, later reactions, the precursor's decomposition in the gas and the growth of nuclei are left out, so a ratio of first steps' rates isn't a film's selectivity. This method's transition states missed our check against measurements: r²SCAN+rVV10 put 18 of 19, mostly of small molecules on silicon and metals, lower against the gas than experiments do, and was off by 0.38 eV on average (76% of their mean size, or 3.7 decades in a rate at 250 °C), and rev-vdW-DF2 by 0.30 eV (59%). A second check judged r²SCAN+rVV10's mean errors by pass marks that we fixed beforehand. Its measurements are mostly of small molecules, and its desorptions mostly of weakly bound ones, near 200 K. The 55 free-energy barriers to desorption from metals were 22% off, mostly too high, which passes, but is no better than guessing one value for all (rev-vdW-DF2 was 30% off, mostly too low, and misses). Without Au and Ag r²SCAN+rVV10's error is 32%, which would miss. The 31 on bare oxides and graphite were 18% off, which passes (rev-vdW-DF2 was 29% off, and misses). The 20 prefactors of desorption were 1.5 decades off, mostly too high, which only just passes, but is no better than guessing one value for all. The 16 free-energy barriers to a first reaction on metals were 26% off, mostly too low, which misses (rev-vdW-DF2 was 26% off, mostly too low, and misses). The 14 free-energy barriers to a layer's decomposition on metals were 51% off, mostly too high, which misses, and is no better than guessing one value for all (rev-vdW-DF2 was 50% off, and misses). The worst was four times too high, in a perfect layer that left its fragments no free site, and 3 more layers gave no value. The 10 chances that a precursor reacts at a collision were 4.2 decades off, too high in 8, which misses, and is no better than guessing one value for all (rev-vdW-DF2 was 4.0 decades off, too high in 8, and misses). About half of those references are our estimates from the dose that saturates a face, whereas the calculation is for its best site. The 12 chances that H₂ or CH₄ reacts at a collision with a metal were 1.6 decades off, too high in 12, which passes (rev-vdW-DF2 was 1.0 decades off, too high in 10, and passes). The 43 full layers' densities were 27% off, which misses. On metals the outcome was right for 42 of 43 molecules that react on heating, and 18 of 27 that leave whole, which misses. Another 5 of its slowest cases hadn't ended. No rate was checked for a precursor of Mo, Ru or Hf, on a native oxide, or for any precursor on a layer. The SiO₂ slab isn't in its lowest form. The values here count from the slab as it was prepared, unless they say otherwise.", "definitions": "Energies are electronic ones, in eV, with no zero-point term. A binding energy, a top and a reaction energy count from the surface and the molecule apart, and are negative where they lie lower. A reaction's top is its highest saddle, or what stands in for one, and its products may lie higher still. Its barrier is that top above the whole molecule's bound state, as it's given. No barrier was searched between that state and the gas or a path's start, so the desorption barrier is taken as the binding's size. A reaction's values are those of the site where its path was followed, and its product may lie lower at another. A table of the fastest reaction's rates takes each method's own fastest at each temperature. A star marks what is bound to the surface, and ·H a molecule or ligand that has taken up a hydrogen.", "rates": {"about": "Rates are by transition-state theory, from each named method's energies on r²SCAN+rVV10's structures, with a value for each temperature. The spread is the range of the methods' logarithms. rev-vdW-DF2 and optB88-vdW are close kin, so their agreement shows little. Gases are ideal, with their translation, rigid rotation, symmetry number and spin. Calculated vibrations are r²SCAN+rVV10's harmonic ones, of the whole molecule and of the surface's light atoms that it engages. A small imaginary one counts as real, and any under 50 cm⁻¹ is raised to that. Estimated vibrations come from a rule of ours, which turns a gas's rigid motions into soft vibrations and is fitted to calculated ones, so their prefactors are only typical ones. On 919 calculated states, most of them outside that fit, it misses the free energy's thermal part by 12% on average (about 13-fold in a rate at 280 °C), and by far more with bulky ligands, so it's shifted to match a like calculated state where there is one. Every site is taken to cover 0.2 nm², to match the calculated one, to ignore its neighbours and to trap each molecule that strikes it while it's empty. Desorption follows from that by detailed balance. “At once” marks a constant over kT/h, about 10¹³ s⁻¹, where this theory fails and no spread is given. A reaction's rate is how fast an unreacted site is converted for good, if that were its only reaction. A product can fall back until its by-product leaves, or until a further step uses it up, which is assumed to take a second. Only the time that a site spends unreacted is counted, so a rate can exceed that step's. An H atom that splits off an arriving molecule on a metal is assumed not to return. The rate includes the wait for a molecule, so it can't exceed the collisions, and methods that all reach that limit may still differ on the barrier. Tunnelling, other conformers and a weakly bound molecule's free gliding are left out, so the spread isn't the whole error. These are single steps on an ideal face, and not rates of growth.", "celsius": [250, 400, 550], "pressures_Pa": {"precursor": 10, "co-reactant": 100}}, "surfaces": {"Co(0001)": {"is": "bare Co(0001)", "work_function_eV": {"r²SCAN+rVV10": 5.11}}, "SiO₂": {"is": "amorphous SiO₂ with 4.1 OH per nm²", "note": "This is one patch of 1.5 nm² of one glass, whose sites differ from each other and from other patches'. It has strained small rings, and hollows about 5 Å deep.", "slab's_band_edges_from_the_vacuum_eV": {"r²SCAN+rVV10": {"highest_filled": -8.15, "lowest_empty": -1.93}, "HSE06-D3(BJ)": {"highest_filled": -9.09, "lowest_empty": -1.75}}}}, "precursor_on_the_clean_surfaces": {"Co(0001)": {"cell": "0.84 nm², 64 atoms before the gas, 3×3 k-points and 510 eV", "doubts": ["Some of these results are doubtful; see the notes after them."], "whole_molecule": {"held_by": "4 bonds between its W and the face's Co and 7 bonds between its Cl and the face's Co", "shortest_distances_Å": {"its W to the face's Co": 2.46, "its Cl to the face's Co": 2.32}, "its_most_stretched_bond": "W–Cl, by 12%", "bader_charge_of_the_bound_molecule_e": -1.13, "binding_energy_eV": {"r²SCAN+rVV10": -4.16, "rev-vdW-DF2": -3.77, "optB88-vdW": -3.7, "spread": "0.46 eV (11%)"}, "vibrations": "calculated", "desorption": {"log10_prefactor_per_second_at_400_C": 17.7, "log10_rate_constant_per_second": {"r²SCAN+rVV10": [-21.1, -12.4, -6.9], "rev-vdW-DF2": [-17.3, -9.5, -4.5], "optB88-vdW": [-16.6, -8.9, -4.1], "spread": [4.5, 3.5, 2.8]}}}, "fastest_reaction_by_r²SCAN+rVV10_at_400_C": {"equation": "WCl₅ → WCl₄* + Cl*", "doubts": ["Some of these results are doubtful; see the notes after them."], "sort": "scission of its W–Cl bond", "lengths_at_its_top_Å": {"W–Cl, parting": 2.85}, "bader_charge_of_the_gas's_atoms_at_its_end_e": -1.41, "barrier_eV": {"r²SCAN+rVV10": 0.14, "rev-vdW-DF2": 0.13, "optB88-vdW": 0.11, "spread": "0.03 eV (21%)"}, "reaction_energy_eV": {"r²SCAN+rVV10": -4.63, "rev-vdW-DF2": -4.25, "optB88-vdW": -4.18, "spread": "0.45 eV (10%)"}, "vibrations": "calculated", "log10_prefactor_per_second_at_400_C": 12.4, "notes_on_the_results": {"doubts": ["By r²SCAN+rVV10 at 400 °C its product mostly falls back, so its rate rests on the assumed further step, and would be higher if that is quicker, as when its parts move apart on the metal or one of them desorbs.", "Its reaction energy is that of a lower form of the product, to which no way was calculated."]}}, "log10_rate_of_the_fastest_reaction_per_site_per_second": {"r²SCAN+rVV10": [3.9, 3.3, 2.7], "rev-vdW-DF2": [3.9, 3.4, 2.8], "optB88-vdW": [4.0, 3.4, 2.8], "spread": [0.1, 0.1, 0.1]}, "notes_on_the_results": {"doubts": ["The program warned of the electronic state or energy of the bound molecule (changed order)."]}}, "SiO₂": {"cell": "1.45 nm², 101 atoms before the gas, 1×1 k-points and 540 eV", "whole_molecule": {"held_by": "1 bond between its W and the face's O and 3 hydrogen bonds between its Cl and the face's H", "shortest_distances_Å": {"its W to the face's O": 2.2, "its Cl to the face's H": 2.15}, "its_most_stretched_bond": "W–Cl, by 5%", "bader_charge_of_the_bound_molecule_e": -0.04, "binding_energy_eV": {"r²SCAN+rVV10": -1.17, "rev-vdW-DF2": -0.98, "optB88-vdW": -1.15, "HSE06-D3(BJ)": -1.2, "spread": "0.22 eV (19%)"}, "vibrations": "calculated", "desorption": {"log10_prefactor_per_second_at_400_C": 17.8, "log10_rate_constant_per_second": {"r²SCAN+rVV10": [7.5, 9.8, 11.3], "rev-vdW-DF2": [9.3, 11.2, 12.4], "optB88-vdW": [7.7, 10.0, 11.4], "HSE06-D3(BJ)": [7.2, 9.6, 11.0], "spread": [2.1, 1.6, 1.4]}}}, "fastest_reaction_by_r²SCAN+rVV10_at_400_C": {"equation": "O–H* + WCl₅ → O–WCl₄* + HCl", "doubts": ["Some of these results are doubtful; see the notes after them."], "sort": "exchange of its Cl with the face's O–H", "lengths_at_its_top_Å": {"O–H, parting": 2.39, "H–Cl, forming": 1.3, "W–O, forming": 1.86}, "barrier_eV": {"r²SCAN+rVV10": 0.62, "rev-vdW-DF2": 0.63, "optB88-vdW": 0.6, "HSE06-D3(BJ)": 0.64, "spread": "0.04 eV (6%)"}, "reaction_energy_with_the_by_product_in_the_gas_eV": {"r²SCAN+rVV10": -0.64, "rev-vdW-DF2": -0.42, "optB88-vdW": -0.58, "HSE06-D3(BJ)": -0.64, "spread": "0.22 eV (34%)"}, "the_same_with_the_product_settled_to_a_lower_form_which_the_rates_do_not_use_eV": {"r²SCAN+rVV10": -0.91, "rev-vdW-DF2": -0.72, "optB88-vdW": -0.87, "HSE06-D3(BJ)": -0.96, "spread": "0.24 eV (26%)"}, "desorption_barrier_of_the_by_product_eV": "The products lie under 0.1 eV higher apart than where the path ended, which may be a strained state.", "vibrations": "calculated", "log10_prefactor_per_second_at_400_C": 13.7, "notes_on_the_results": {"doubts": ["Another proposed path, which might be lower, came to nothing in DFT.", "Its saddle is very loose, or another motion's."]}}, "log10_rate_of_the_fastest_reaction_per_site_per_second": {"r²SCAN+rVV10": [4.0, 3.4, 2.8], "rev-vdW-DF2": [2.7, 2.1, 1.7], "optB88-vdW": [4.0, 3.3, 2.8], "HSE06-D3(BJ)": [4.0, 3.4, 2.9], "spread": [1.3, 1.3, 1.2]}, "other_reactions": [{"equation": "WCl₅ → WCl₄* + Cl*", "r²SCAN+rVV10": {"reaction_energy_eV": -1.25}}]}}, "co_reactant_on_the_clean_surface": {"Co(0001)": {"cell": "0.84 nm², 64 atoms before the gas, 3×3 k-points and 510 eV", "whole_molecule": {"held_by": "2 bonds between its H and the face's Co", "shortest_distances_Å": {"its H to the face's Co": 1.62}, "its_most_stretched_bond": "H–H, by 18%", "bader_charge_of_the_bound_molecule_e": -0.08, "binding_energy_eV": {"r²SCAN+rVV10": -0.34, "rev-vdW-DF2": -0.27, "optB88-vdW": -0.21, "spread": "0.13 eV (38%)"}, "vibrations": "calculated", "desorption": {"log10_prefactor_per_second_at_400_C": 14.0, "log10_rate_constant_per_second": {"r²SCAN+rVV10": [11.4, 12.0, 12.4], "rev-vdW-DF2": [12.1, 12.5, 12.8], "optB88-vdW": [12.7, 13.0, 13.2], "spread": [1.3, 1.0, 0.8]}}}, "fastest_reaction_by_r²SCAN+rVV10_at_400_C": {"equation": "H₂ → H* + H*", "doubts": ["Some of these results are doubtful; see the notes after them."], "sort": "scission of its H–H bond", "lengths_at_its_top_Å": {"H–H, parting": 1.14}, "bader_charge_of_the_gas's_atoms_at_its_end_e": -0.71, "barrier_eV": {"r²SCAN+rVV10": 0.06, "rev-vdW-DF2": 0.06, "optB88-vdW": 0.09, "spread": "0.03 eV"}, "top_eV": {"r²SCAN+rVV10": -0.27, "rev-vdW-DF2": -0.21, "optB88-vdW": -0.11, "spread": "0.16 eV (59%)"}, "reaction_energy_eV": {"r²SCAN+rVV10": -1.28, "rev-vdW-DF2": -0.98, "optB88-vdW": -0.89, "spread": "0.39 eV (30%)"}, "vibrations": "calculated", "notes_on_the_results": {"doubts": ["By r²SCAN+rVV10 at 400 °C its H could return within a second, so its rate holds only if that H is carried off."]}}, "log10_rate_of_the_fastest_reaction_per_site_per_second": {"r²SCAN+rVV10": [6.2, 6.1, 6.0], "rev-vdW-DF2": [6.2, 6.1, 6.0], "optB88-vdW": [6.0, 5.8, 5.7], "spread": [0.2, 0.3, 0.3]}}}, "co_reactant_on_what_the_precursor_leaves_at_250_C": {"SiO₂": {"the_fragment": "It's the product of O–H* + WCl₅ → O–WCl₄* + HCl. The fragment is taken as given. By r²SCAN+rVV10 at 250 °C and 10 Pa it forms at 10^4.0 s⁻¹ for each site. That first reaction has doubts of its own. An atom that is called the face's may be the fragment's.", "cell": "1.45 nm², 105 atoms before the gas, 1×1 k-points and 540 eV", "whole_molecule": {"held_by": "no bond or hydrogen bond, going by distances", "shortest_distances_Å": {"its H to the face's Cl": 3.14}, "bader_charge_of_the_bound_molecule_e": 0.0, "binding_energy_eV": {"r²SCAN+rVV10": -0.07, "rev-vdW-DF2": -0.06, "optB88-vdW": -0.09, "HSE06-D3(BJ)": -0.08, "spread": "0.03 eV"}, "vibrations": "calculated", "desorption": {"log10_prefactor_per_second_at_400_C": 12.2, "log10_rate_constant_per_second": {"r²SCAN+rVV10": [12.7, 12.6, 12.5], "rev-vdW-DF2": [12.7, 12.6, 12.6], "optB88-vdW": [12.5, 12.5, 12.4], "HSE06-D3(BJ)": [12.5, 12.5, 12.4], "spread": [0.2, 0.1, 0.2]}}}, "fastest_reaction_by_r²SCAN+rVV10_at_400_C": {"equation": "WCl₄* + H₂ → WHCl₃* + HCl", "doubts": ["Some of these results are doubtful; see the notes after them."], "sort": "transfer of its hydrogen to the fragment's Cl", "lengths_at_its_top_Å": {"H–H, parting": 0.74, "H–Cl, forming": 3.07, "W–H, forming": 4.13}, "barrier_eV": {"r²SCAN+rVV10": 1.04, "rev-vdW-DF2": 0.97, "optB88-vdW": 1.0, "HSE06-D3(BJ)": 0.99, "spread": "0.07 eV (7%)"}, "top_eV": {"r²SCAN+rVV10": 0.97, "rev-vdW-DF2": 0.91, "optB88-vdW": 0.91, "HSE06-D3(BJ)": 0.9, "spread": "0.07 eV (7%)"}, "the_same_with_the_product_settled_to_a_lower_form_which_the_rates_do_not_use_eV": {"r²SCAN+rVV10": 1.07, "rev-vdW-DF2": 1.07, "optB88-vdW": 1.12, "HSE06-D3(BJ)": 0.94, "spread": "0.18 eV (17%)"}, "vibrations": "calculated", "log10_prefactor_per_second_at_400_C": 11.4, "notes_on_the_results": {"doubts": ["Its saddle is very loose, or another motion's."]}}}}, "comparison": {"about": "These are calculated steps on ideal slabs, and no forecast of whether or where a film grows, even where the methods agree. A rule that we built on such steps called 22 of 50 published cases of selective deposition rightly (44%), where always saying “no selectivity” gets 25. What follows comes from the same states as the rates above. The precursor's uptake is how often an empty site gains it for at least a second. Where the bound molecule stays that long, every collision is assumed to count, less any that a calculated saddle before that state turns back. Otherwise it's the collisions times the chance of its likeliest reaction that leaves its central atom there. It has a range where a product can fall back or carry that atom off, or where the whole molecule, if it ignored its neighbours, would fill most sites but leaves within a second, as the further step that uses that state up takes a second or no time. Where r²SCAN+rVV10 has a by-product leave within that second, its calculated exit is the further step, and gives no range.", "log10_of_the_precursor's_uptake_on_Co(0001)_over_that_on_SiO₂": {"r²SCAN+rVV10": [0.1, 0.7, 1.2], "rev-vdW-DF2": [1.3, 2.0, 2.3], "optB88-vdW": [0.1, 0.7, 1.2], "spread": [1.2, 1.3, 1.1]}, "at_400_C": "By r²SCAN+rVV10, on Co(0001) the precursor binds by 4.2 eV and stays, and is assumed to be taken up at every collision, which is an upper limit, as any barrier on its way in is left out. On SiO₂ the precursor is taken up by reacting (O–H* + WCl₅ → O–WCl₄* + HCl), at about 10^3 s⁻¹. Its calculated uptake is within tenfold on the two by r²SCAN+rVV10 and optB88-vdW, but at least tenfold faster on Co(0001) by rev-vdW-DF2. It's over 1 s⁻¹ on both by all 3 methods."}, "run_times": {"about": "Measured hours of all the calculations that this pair draws on, most of which other records share. A card is a GPU.", "programs": ["dft", "dft", "PET-MAD-S 1.6.0", "PET-OMat-S 1.0.0", "simple-dftd3 1.7"], "r²SCAN+rVV10": {"core_hours": 530.59}, "rev-vdW-DF2": {"core_hours": 20.41}, "optB88-vdW": {"core_hours": 24.81}, "HSE06-D3(BJ)": {"core_hours": 46.25}, "ωB97M-V": {"core_hours": 5.72}, "searches, and other runs": {"core_hours": 104.66, "card_hours": 0.07}}}